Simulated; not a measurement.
{"formula": "CsGdMo2O8", "space_group": "P2/c", "property": "lattice thermal conductivity", "of": {"temperature_K": 300}, "method": {"name": "the phonons' Boltzmann equation with three-phonon, four-phonon and isotope scattering but none by spins, and wave-like tunnelling between branches, on forces from r²SCAN", "program": "The DFT code, phono3py 4.13 and FourPhonon 1.3, with our own scripts for the force constants", "known_error": "In our test of r²SCAN near 300 K on 44 crystals that are bonded in three dimensions, it lay typically 13% above single crystals' measured values and 50% above polycrystals', and one in ten was off by a factor of 2. None of those was a metal or a magnet, or held hydrogen."}, "notes": ["The crystal is taken as perfectly ordered, and any mixing of its elements on one kind of site, as in a solid solution, would usually lower the conductivity, and greatly if their masses differ widely.", "The conductivity is a mean over directions, for the perfect lattice as it is at 0 K, whether or not that survives to this temperature.", "The force constants were fitted to the forces in 70 randomly displaced supercells, with Born charges found by perturbation theory with PBEsol+U, on the crystal as relaxed in that, with a U of 4.38 eV on Mo.", "The forces are those of the antiferromagnetic state that was calculated, at 0 K. Heat that the spins carry is left out, and so is their scattering of phonons. That scattering would lower the lattice's part, above all where the spins are disordered. In our test at 300 K, MnF₂, MnO and MnTe, and NiO and Fe₂O₃ with a U, came out at 0.7 to 1.4 times their measured conductivities, but Cr₂O₃ at 3.4 times.", "The strongest bonds set the cubic forces' share, which says little of a loosely held atom.", "The carriers' medians are weighted by the heat that each mode carries, and that of the free path needn't be the product of the other two. These medians follow whichever modes still carry the heat, so more scattering can raise them.", "The carriers' speed along a direction is only its part that way, and the figures that name no direction are of the mean.", "Branches are counted from the lowest at each wavevector.", "The phonons' mesh has 225 wavevectors, and a listed mode's share of the heat is that of all its equivalent wavevectors together. The modes nearest Γ also stand for the longer waves that the mesh misses, so their shares, and those of the lowest frequencies, depend on the mesh.", "Tunnelling between branches is in the conductivity, and is left out of the shares of the heat and of the medians.", "The heat capacity and the diffusivity too are the vibrations' alone.", "Wavevectors q are in the reciprocal axes of the conventional cell.", "The remaining notes are on the crystal's structure and ground state.", "In a wide-gap oxide of Ti, V, Nb, Ta, Mo or W, the gap in r²SCAN is typically 0 to 15% below the measured edge of absorption, by our tests.", "r²SCAN can choose the wrong magnetic order, or give one to a crystal that really has none."], "caution": "Some of these results are doubtful; see the notes after them.", "structure": {"cell": {"a": 9.663, "b": 5.067, "c": 8.094, "beta": 92.84}, "sites": [["Cs", "2e", 0, 0.0563, 0.25], ["Gd", "2f", 0.5, 0.9986, 0.25], ["Mo", "4g", 0.3044, 0.4792, 0.4881], ["O", "4g", 0.1409, 0.3851, 0.9762], ["O", "4g", 0.3134, 0.2656, 0.6625], ["O", "4g", 0.3138, 0.2624, 0.3162], ["O", "4g", 0.4324, 0.2528, 0.9961]], "relaxed_in": "r²SCAN", "starting_structure": "a calculated one from the Materials Project"}, "values": {"conductivity_W_per_m_K": 1.1, "conductivity_by_axis_W_per_m_K": {"a": 0.5, "b": 1.2, "c": 1.6}, "isotopically_pure_conductivity_W_per_m_K": 1.1, "conductivity_in_100_nm_grains_W_per_m_K": 1.0, "conductivity_by_axis_within_one_100_nm_grain_W_per_m_K": {"a": 0.47, "b": 1.1, "c": 1.5}, "frequency_below_which_heat_is_carried_in_100_nm_grains_cm-1": {"50%": 70, "90%": 414}, "percent_of_heat_by_the_lowest_three_branches_in_100_nm_grains": 36, "lattice_thermal_diffusivity_mm2_per_s": 0.56, "isochoric_heat_capacity_MJ_per_m3_K": 1.92, "heat_carriers": {"median_free_path_nm": 2.5, "median_speed_km_per_s": 1.6, "median_lifetime_ps": 1.9, "percent_of_heat_capacity_that_carries_half_the_heat": 6.2}, "heat_carriers_along_the_best_direction": {"median_speed_km_per_s": 1.3, "median_lifetime_ps": 1.1, "percent_of_heat_capacity_that_carries_half_the_heat": 5.4}, "heat_carriers_along_the_worst_direction": {"median_speed_km_per_s": 0.92, "median_lifetime_ps": 3.4, "percent_of_heat_capacity_that_carries_half_the_heat": 0.66}, "frequency_below_which_heat_is_carried_cm-1": {"50%": 63, "90%": 402}, "percent_of_heat_by_frequency_cm-1": {"0 to 100": 59, "100 to 200": 16, "200 to 300": 9, "300 to 400": 6, "400 to 500": 2, "500 to 600": 0, "600 to 700": 0, "700 to 800": 3, "over 800": 5}, "percent_of_heat_by_branch": {"1": 12, "2": 14, "3": 13, "4": 3, "5": 3, "6": 2, "7 to 72": 53}, "modes_that_carry_the_most_heat": [{"branch": 3, "at": "q = (0, 1/9, 0)", "equivalent_wavevectors": 2, "frequency_cm-1": 32, "speed_km_per_s": 3.9, "lifetime_ps": 9.7, "percent_of_heat": 3.1}, {"branch": 3, "at": "q = (0, 0, 1/5)", "equivalent_wavevectors": 2, "frequency_cm-1": 28, "speed_km_per_s": 3.3, "lifetime_ps": 8.0, "percent_of_heat": 2.2}, {"branch": 2, "at": "q = (0, 1/9, 1/5)", "equivalent_wavevectors": 4, "frequency_cm-1": 23, "speed_km_per_s": 1.9, "lifetime_ps": 14, "percent_of_heat": 2.1}, {"branch": 3, "at": "q = (1/5, 0, 0)", "equivalent_wavevectors": 2, "frequency_cm-1": 21, "speed_km_per_s": 2.9, "lifetime_ps": 11, "percent_of_heat": 1.8}, {"branch": 3, "at": "q = (1/5, 1/9, 0)", "equivalent_wavevectors": 4, "frequency_cm-1": 34, "speed_km_per_s": 2.8, "lifetime_ps": 4.1, "percent_of_heat": 1.2}, {"branch": 2, "at": "q = (1/5, 1/9, 0)", "equivalent_wavevectors": 4, "frequency_cm-1": 18, "speed_km_per_s": 1.7, "lifetime_ps": 9.1, "percent_of_heat": 0.9}, {"branch": 2, "at": "q = (1/5, 1/9, −1/5)", "equivalent_wavevectors": 4, "frequency_cm-1": 24, "speed_km_per_s": 2.0, "lifetime_ps": 6.1, "percent_of_heat": 0.9}, {"branch": 2, "at": "q = (0, 0, 1/5)", "equivalent_wavevectors": 2, "frequency_cm-1": 17, "speed_km_per_s": 2.3, "lifetime_ps": 6.1, "percent_of_heat": 0.8}], "heat_capacity_weighted_anharmonic_linewidth_percent_of_frequency": 3.6, "cubic_forces_at_classical_thermal_displacements_percent_of_harmonic": 14, "four_phonon_percent_of_heat_carrying_phonons_scattering": 12, "tunnelling_percent_of_conductivity": 27}, "ground_state": {"method": "r²SCAN", "program": "dft", "energy_above_hull_meV_per_atom": 0, "magnetic_order": "antiferromagnetic", "kind_of_order_is_decided_in_this_method": false}, "notes_on_the_results": {"notes": ["The conductivity would be 12% higher without four-phonon scattering, and 2% lower in the relaxation-time approximation.", "Our own correction for the longest sound waves, which phono3py's mesh samples poorly, gives 6% of the conductivity.", "The grains' walls are taken to scatter every phonon. The conductivity in grains includes 0.29 W/(m K) of tunnelling, which was calculated again with the walls' scattering added to the modes' widths. The values by axis within one grain include tunnelling.", "Tunnelling isn't calculated again for the mean values without four-phonon scattering and with one isotope of each element, but is held at 0.29 W/(m K).", "By the fitted force constants, the lowest optical mode at Γ is 35 cm⁻¹, moving the atoms mostly along b, with 96% of its kinetic energy on Cs; and the lowest mode of the waves that double the cell, at q = (1/2, 0, 0), is 6 cm⁻¹, moving the atoms mostly along c, with 32% of its kinetic energy on Mo, 27% on Gd, 21% on O and 20% on Cs. Under 40 cm⁻¹ the fit can be off by tens of cm⁻¹, and can hide a weak instability. A mode can be low because its atoms are heavy, so these shares needn't show which atom is held most loosely.", "In its harmonic spectrum, by frozen waves, a mode at Γ or on the zone's boundary is too soft, beside the calculation's noise, to be sure of its frequency or that it's real.", "The remaining notes are on the crystal's structure and ground state.", "Learned potentials relaxed some other structures of this formula and put them higher, and DFT didn't calculate them, so one may still be lower.", "The magnetic order is undecided, since the lowest states are too close to rank with confidence."]}, "run_times": {"this_property": ["Drawing of randomly displaced supercells: 3 s on 4 vCPUs (AMD EPYC).", "r²SCAN single point, 74 runs (spin-polarised): from 19 s (72 atoms, 3 k-points) to 84 s (120 atoms, 6 k-points) on 16 vCPUs (AMD EPYC), summing to 49 min.", "PBEsol+U single point (24 atoms, 24 k-points, spin-polarised): 26 s on 4 vCPUs (AMD EPYC).", "PBEsol+U single point (24 atoms, 96 k-points, spin-polarised): 28 s on 16 vCPUs (AMD EPYC).", "PBEsol+U relaxation (24 atoms, 24 k-points, spin-polarised, 8 steps): 31 s on 16 vCPUs (AMD EPYC).", "PBEsol+U single point with band energies, 2 runs (24 atoms, 96 k-points, spin-polarised): 38 s (bands at 25 k-points) and 67 s (bands at 69 k-points) on 16 vCPUs (AMD EPYC).", "PBEsol+U DFPT permittivity and Born charges with their ground state (24 atoms, 24 k-points, further k-points of its own for the field's response, spin-polarised): 63 s on 16 vCPUs (AMD EPYC).", "phono3py and FourPhonon, phonon Boltzmann transport with three-phonon scattering and randomly sampled four-phonon processes, after a fit of force constants to given forces (24 atoms, 225 three-phonon q-points): 7.5 min on 16 vCPUs (AMD EPYC).", "Together these used 16 vCPU-hours."]}}